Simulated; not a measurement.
{"formula": "LuWO4", "space_group": "I4_1/a", "property": "lattice thermal conductivity", "of": {"temperature_K": 300}, "method": {"name": "harmonic phonons by finite displacements in r²SCAN+U", "program": "Our DFT code for the forces and phonopy 4.13 for the interpolation, with our own scripts for the force constants and sums", "known_error": "In our tests of r²SCAN, 11 of 136 crystals with a measured structure had an imaginary mode, and in 7 crystals whose lowest mode was at 20i to 73i cm⁻¹, VASP's lay within 9 cm⁻¹ of it."}, "notes": ["Its magnetic state has less symmetry than its space group, as has any distortion that comes with it, which can split modes, and where it makes two kinds of one named point, the softer is listed.", "The values leave out spin–orbit coupling.", "The remaining notes are on the crystal's structure and ground state.", "The gap in r²SCAN+U may be too narrow, but a U on Mo or W can also open a gap in a crystal that is really a metal.", "The magnetic orders were compared without spin–orbit coupling, which is strong on W, and can change which is lowest.", "r²SCAN+U can choose the wrong magnetic order, or give one to a crystal that really has none.", "A U can give moments to a compound with one d electron that really has none, as it does the metal SrVO₃, and VO₂, whose ions really pair."], "caution": "Some of these results are doubtful; see the notes after them.", "values": {"conductivity_W_per_m_K": null}, "structure": {"origin_choice": 2, "cell": {"a": 5.154, "c": 10.831}, "sites": [["Lu", "4a", 0, 0.25, 0.125], ["W", "4b", 0, 0.25, 0.625], ["O", "16f", 0.1808, 0.0095, 0.2913]], "relaxed_in": "r²SCAN+U (U = 3 eV on W)", "starting_structure": "a calculated one from the Alexandria database"}, "ground_state": {"method": "r²SCAN+U", "program": "our DFT code", "energy_above_hull_meV_per_atom": 38, "magnetic_order": "antiferromagnetic"}, "notes_on_the_results": {"notes": ["No conductivity was calculated, since the Boltzmann equation needs every phonon to be real.", "There are imaginary modes at 5 of the 8 wavevectors that were calculated. The lowest calculated mode is 61i cm⁻¹ at Γ. It has 44% of its kinetic energy on W, 37% on O and 19% on Lu. O moves furthest. So the crystal would distort at 0 K, unless zero-point motion prevents it. Heat can make such a structure stable, which harmonic phonons can't show.", "The remaining notes are on the crystal's structure and ground state.", "Another structure of this formula, one from the Materials Project in space group P2/c, lies 29 meV per atom below the crystal."]}, "run_times": {"this_property": ["Our DFT code, r²SCAN+U single point, 163 runs (spin-polarised): from 27 s (24 atoms, 108 k-points) to 2.2 min (48 atoms, 54 k-points) on 16 vCPUs (AMD EPYC), summing to 3.4 h.", "Our DFT code, PBEsol+U single point, 3 runs (24 atoms, spin-polarised): from 9 s (40 k-points) to 33 s (160 k-points) on 16 vCPUs (AMD EPYC), summing to 52 s.", "Our DFT code, PBEsol+U single point, 2 runs (24 atoms, 24 k-points, spin-polarised, light settings): 13 to 15 s each on 4 vCPUs (AMD EPYC).", "Our DFT code, PBEsol+U search for the lowest filling of the orbitals, 2 runs (24 atoms, 12 k-points, spin-polarised, light settings): 23 s to 1.7 min each on 4 vCPUs (AMD EPYC).", "Our DFT code, PBEsol+U relaxation, 2 runs (24 atoms, spin-polarised): 14 s (32 k-points, 2 steps) and 37 s (40 k-points, 10 steps) on 16 vCPUs (AMD EPYC).", "Our DFT code, PBEsol+U single point with band energies, 2 runs (24 atoms, 160 k-points, spin-polarised): 25 s (bands at 16 k-points) and 42 s (bands at 102 k-points) on 16 vCPUs (AMD EPYC).", "Our DFT code, PBEsol+U DFPT permittivity and Born charges with their ground state (24 atoms, 64 k-points, 64-point k-mesh for the field's response in a reduced basis, spin-polarised): 7.3 min on 16 vCPUs (AMD EPYC).", "phonopy, phonon spectrum and thermal properties from given force constants (12 atoms): 7 s on 4 vCPUs (AMD EPYC).", "phonopy, phonon density of states from given force constants (12 atoms): 3 s on 4 vCPUs (AMD EPYC).", "Together these used 56 vCPU-hours."]}}